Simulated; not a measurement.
{"formula": "Tl2CaP4O12", "space_group": "I-4", "property": "relaxed structure and formation energy", "method": {"name": "r²SCAN", "program": "our DFT code", "known_error": "On oxides and halides in our tests, it missed measured formation enthalpies by 0.07 eV per atom and volumes by 1% on average. Its competing phases and elements may have used any of our builds. Put on one zero, their energies agreed within 0.13 meV per atom in nine of ten, but about one magnetic run in fifty ended in another state."}, "notes": ["A learned potential took the relaxation's first steps, and DFT finished it. No distortion of lower symmetry was looked for, except any that an order of spins or orbitals brings, so the crystal may be unstable against one.", "The values with spin–orbit coupling rest on a further run, with no atom moved. All the others leave it out. In our tests on six compounds, our DFT code and VASP differed by 0.01 eV per atom on average in the coupling's effect on the formation energy.", "The hull is built from a list of measured and predicted phases of these elements, in the same method. Most of those were relaxed by a learned potential and then loosely by DFT, which in a few left the potential's cell as it was.", "Without spin–orbit coupling, which lowers free atoms of Tl, Pb, Bi and Po, the cohesive energy is too high.", "A label such as O1 counts that element's sites, in the structure's order.", "The formation energy is relative to hcp Tl, fcc Ca, black P (measured enthalpies usually start from red P or else from white P, which lies higher) and O₂ molecules.", "Our list of phases has no other structure of this formula, so none was compared.", "The gap in r²SCAN is typically 20 to 30% too narrow, by our tests.", "With spin–orbit coupling a gap in r²SCAN is usually too narrow, so it needn't be nearer the real one than the gap without."], "values": {"formation_energy_eV_per_atom": -2.338, "energy_above_hull_meV_per_atom": 0, "cohesive_energy_eV_per_atom": 5.17, "band_gap_eV": 4.91, "gap_is_direct": false, "least_direct_gap_eV": 5.22, "density_g_per_cm3": 4.51, "volume_Å3_per_atom": 14.81, "magnetic_order": "none", "formation_energy_with_spin_orbit_eV_per_atom": -2.317, "band_gap_with_spin_orbit_eV": 4.5, "least_direct_gap_with_spin_orbit_eV": 4.8, "dimensions_of_bonding": 3, "is_polar": false, "nearest_neighbours_Å": {"P–O": 1.48, "Ca–O": 2.45, "Tl–O": 2.83}, "neighbours": {"Tl": "10 O at 2.83 to 3.35 Å and 1 Tl at 3.33 Å", "Ca": "8 O (4 at 2.45 and 4 at 2.58 Å) [CaO₈ triangular dodecahedron]", "P": "4 O (1 at 1.48, 1 at 1.49 and 2 at 1.62 Å)", "O1": "2 P at 1.62 Å (127° apart) and 1 Tl at 2.99 Å", "O2": "1 P at 1.48 Å, 1 Ca at 2.58 Å and 2 Tl at 2.83 and 3.35 Å", "O3": "1 P at 1.49 Å, 1 Ca at 2.45 Å and 2 Tl at 2.95 and 3.00 Å"}, "shortest_distances_of_other_pairs_Å": {"Tl–P": 3.61, "Tl–Ca": 3.85}, "lowest_mixture_of_other_formulas": [{"formula": "TlCaP3O9", "space_group": "P-6c2", "share_of_atoms": 0.737, "formation_energy_eV_per_atom": -2.463, "structure_is_by_analogy": true}, {"formula": "TlPO3", "space_group": "P-42_1c", "share_of_atoms": 0.263, "formation_energy_eV_per_atom": -1.987, "structure_is_from": "the Materials Project"}], "energy_above_that_mixture_meV_per_atom": 0}, "structure": {"cell": {"a": 7.527, "c": 9.937}, "sites": [["Tl", "4e", 0, 0, 0.1675], ["Ca", "2c", 0, 0.5, 0.25], ["P", "8g", 0.1586, 0.2137, 0.5308], ["O", "8g", 0.0488, 0.8108, 0.5709], ["O", "8g", 0.1206, 0.6801, 0.0483], ["O", "8g", 0.1828, 0.7407, 0.342]], "relaxed_in": "r²SCAN", "before_relaxation": {"source": "a guess, made by putting other elements into another crystal's structure, and relaxing or resizing it with learned potentials", "space_group": "I-4", "cell": {"a": 7.566, "c": 10.001}, "sites": [["Tl", "4e", 0, 0, 0.1688], ["Ca", "2c", 0, 0.5, 0.25], ["P", "8g", 0.1631, 0.2106, 0.5282], ["O", "8g", 0.0431, 0.81, 0.5703], ["O", "8g", 0.1272, 0.6853, 0.0534], ["O", "8g", 0.1829, 0.7356, 0.3454]]}}, "notes_on_the_results": {"notes": ["Through its 10 O, Tl shares faces with 1 Tl and 2 Ca, edges with 4 P, and corners with 4 Tl, 2 Ca and 4 P. Through its 8 O, Ca shares faces with 4 Tl, and corners with 4 Tl and 8 P. Through its 4 O, P shares edges with 2 Tl, and corners with 2 Tl, 2 Ca and 2 P (P–O–P 127°).", "The relaxed crystal is itself among the listed phases, one built by analogy with a form of Tl₂SrP₄O₁₂.", "No moments survive from a start with parallel spins.", "The band gap is indirect, from Γ to a point near k = (0.67, 0, 0). The least direct gap lies at a point near k = (0.04, 0.57, 0). Here k is in the reciprocal axes of the conventional cell."]}, "run_times": {"relaxation_and_ground_state": ["The learned potential PET-MAD, first guess at the structure, which DFT may not use (19 atoms): 8 s on 4 vCPUs (AMD EPYC).", "Our DFT code, r²SCAN single point, 2 runs (19 atoms): 10 s (3×3×3 k-mesh) and 24 s (45 k-points, spin-polarised) on 4 vCPUs (Intel Xeon).", "Our DFT code, r²SCAN relaxation, 2 runs (19 atoms): 6 s (45 k-points, 7 steps) and 19 s (5×5×5 k-mesh, 2 steps) on 16 vCPUs.", "Our DFT code, r²SCAN single point with band energies (19 atoms, 45 k-points, bands at 45 k-points): 21 s on 16 vCPUs (Intel Xeon).", "Our DFT code, r²SCAN single point with band energies, 2 runs (19 atoms, 45 k-points): 21 s (bands at 15 k-points) and 26 s (bands at 23 k-points) on 4 vCPUs (Intel Xeon).", "Our DFT code, r²SCAN+SOC single point with band energies, 2 runs (19 atoms, 3×3×3 k-mesh): 6 s (bands at 11 k-points) and 10 s (with a search for the band edges over many further k-points) on 16 vCPUs.", "Together these used 22 vCPU-minutes."]}}